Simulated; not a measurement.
{"property": "core-level binding energies and their shifts (XPS)", "surface": "bare Mo(110)", "species": "EtI (iodoethane), adsorbed whole. Its I is bonded to 3 Mo of the surface, in a hollow with no atom of the next layer beneath it.", "structure_from": "r²SCAN+rVV10 in our DFT code relaxed it, after a search with a learned potential. It's the lowest structure found in which the adsorbate stays whole, but the search also met a lower product of a reaction. In that functional it lies at -1.56 eV from the clean slab and the free adsorbate.", "series": ["Core levels after adsorption of ethyl compounds, EtX, on bare Mo(110), changing the head group X", "Core levels after adsorption of EtI on the close-packed faces of bare metals, changing the metal", "Core levels after adsorption of EtI on the metals, nitrides and oxides that meet in selective deposition, changing the surface"], "slab": "The slab was cut from the bulk crystal, with 4 atomic layers. The lowest 2 are held at the bulk's places. Here its cell has 64 Mo, 2 C, I and 5 H in all, on 1.12 nm², which makes 0.89 of the added species per nm².", "definition": "A binding energy is the energy that takes one electron out of that atom's core shell, with the other electrons relaxed and the nuclei held, as in the main line of an X-ray photoelectron spectrum (XPS). It counts from the Fermi level. For a shift from a gas, the clean face's work function is added. A shift is this line less the other, so that a positive one is a higher binding energy. Its initial-state part is the change in the depth of the shell's Kohn–Sham level without a hole, and its final-state part is the rest, which is negative where the hole is better screened. Satellites, multiplets and vibrations are left out.", "method": "Plane-wave PAW DFT in VASP 6.6.1, in r²SCAN, RPBE and PBEsol, all on that one structure, with a cutoff of 450 eV, real-space projectors, Gaussian smearing of 0.15 eV, a Γ-centred 3×3 mesh, and the Coulomb kernel cut off across the vacuum. The PAW files are Mo_sv, C, I and H. Each energy is the difference of two self-consistent total energies, with and without the hole (ΔSCF). The hole is spherical and has no spin, and the rest of the core is frozen. The runs have no spin. The electron goes to the Fermi level. Our own classical correction, for a charge and its mirror image with the calculated dipole, takes out the repulsion of the hole's periodic images. Charges are Bader's, from critic2, and count the hole's own. They're only a rough guide to a shift, since a hole makes its atom's basin swell, and the border between two atoms of one element moves easily. So a species' gain of Bader electrons overstates what the hole draws from the slab, most of all where its atom is bonded to the surface. A bond here is a distance within about 0.4 Å of the sum of two covalent radii.", "scale": "The calculation gives only differences, so each functional is made to match one measured line of each element, which no shift depends on: I 3d5/2 at 627.56 eV in HI gas (as given by Beach, 1985); C 1s at 290.84 eV in CH4 gas (as given by Wang and Chong, 2025); Mo 3d5/2 at 227.9 eV from the Fermi level in molybdenum (as given by the X-Ray Data Booklet).", "known_errors": "Our lab check was on faces of metals, clean and with atoms or small molecules. r²SCAN missed 19 measured shifts of the substrate's own top atoms by 0.07 eV on average, or 20% of their mean size (RPBE by 0.06 eV and PBEsol by 0.06 eV), and by 0.1 at most, and had the right sign in 15 of the 15 of 0.2 eV or more. It missed 34 binding energies by 0.20 eV on average, or 0.05% (RPBE by 0.26 eV and PBEsol by 0.27 eV), and by 0.7 at most. In a change of those from one species or surface to another it missed by 0.29 eV, or 23% of the changes' mean size. That met our own marks. It had no case like this one, with such a species on this sort of substrate, so these values' errors may be larger. On the molecules by which we chose the PAW files, r²SCAN's shifts differed on average from those of all-electron PySCF, whose whole core relaxes, by 0.05 eV for I (1%; 3 molecules; 0.32 eV in the final-state part alone), 0.05 eV for C (1%; 10 molecules; 0.03 eV in the final-state part alone) and 0.17 eV for Mo (3%; 4 molecules; 0.04 eV in the final-state part alone). In tests on Al, Cu or Ru, a line moved by 0.02 eV on average and 0.07 at most with the holes twice as far apart, at the same coverage (6 holes, in PBEsol); by 0.01 eV on average and 0.02 at most with a finer k-mesh (6 holes, in PBEsol); by 0.04 eV on average and 0.14 at most with a cutoff of 600 eV and exact projectors (6 holes, in r²SCAN). At the top of a tall species the holes' distance moved one by 0.11 eV. No thicker slab of a metal was tested. No shift of a surface species from a free molecule was checked against measurements, and such a one also has the error of the face's vacuum level. The lines are for this coverage, and include the field of the species in the other cells. In three PBEsol tests outside metals, a quarter of the coverage moved a line by 0.14 to 0.37 eV, or 14 to 27% of the species' change to the vacuum level. A line also depends on its structure: bonds 0.02 Å shorter moved one molecule's Hf 4f by 0.22 eV.", "substrate": {"about": "Its own lines are of a hole in a supercell of 64 atoms of the bulk crystal, at the slab's calculated lattice. The scales' crystals have lattices of their own, so even a pure metal's line can differ a little from the one that sets its scale.", "binding_energy_eV": {"Mo 3d5/2": {"r²SCAN": 227.9, "RPBE": 227.9, "PBEsol": 227.9}}, "clean_face's_work_function_eV": {"r²SCAN": 4.63, "RPBE": 4.45, "PBEsol": 4.74}, "work_function_with_the_species_in_r²SCAN_eV": 3.78}, "lines": [{"line": "I 3d5/2", "atom": "I1", "which_is": "I in EtI, bonded to C, and to 3 Mo of the surface", "atoms_like_it_with_itself": 1, "bond_lengths_ang": {"C": [2.32], "surface Mo": [2.8, 2.82, 3.29]}, "height_over_the_clean_face's_outermost_heavy_atom_ang": 2.4, "binding_energy_eV": {"r²SCAN": 620.62, "RPBE": 620.62, "PBEsol": 620.6}, "shifts": [{"from": "free EtI's I bonded to C", "eV": {"r²SCAN": -1.07, "RPBE": -1.28, "PBEsol": -1.05}, "initial-state_part_in_r²SCAN_eV": 2.21, "final-state_part_in_r²SCAN_eV": -3.28}], "in_r²SCAN": {"bader_charge_without_and_with_the_hole_e": [-0.14, 0.05], "species'_gain_of_bader_electrons_with_the_hole": 0.82, "correction_for_the_hole's_images_already_included_eV": 0.0}}, {"line": "C 1s", "atom": "C2", "which_is": "C in EtI, bonded to 2 H, C and I", "atoms_like_it_with_itself": 1, "bond_lengths_ang": {"H": [1.09, 1.09], "C": [1.49], "I": [2.32]}, "height_over_the_clean_face's_outermost_heavy_atom_ang": 3.9, "binding_energy_eV": {"r²SCAN": 283.75, "RPBE": 283.78, "PBEsol": 283.87}, "shifts": [{"from": "free EtI's C bonded to 2 H, C and I", "eV": {"r²SCAN": -3.26, "RPBE": -3.28, "PBEsol": -3.05}, "initial-state_part_in_r²SCAN_eV": 0.45, "final-state_part_in_r²SCAN_eV": -3.71}], "in_r²SCAN": {"bader_charge_without_and_with_the_hole_e": [-0.2, -1.11], "species'_gain_of_bader_electrons_with_the_hole": 0.95, "correction_for_the_hole's_images_already_included_eV": -0.02}}, {"line": "C 1s", "atom": "C3", "which_is": "C in EtI, bonded to 3 H and C", "atoms_like_it_with_itself": 1, "bond_lengths_ang": {"H": [1.09, 1.1, 1.11], "C": [1.49]}, "height_over_the_clean_face's_outermost_heavy_atom_ang": 3.3, "binding_energy_eV": {"r²SCAN": 284.69, "RPBE": 284.67, "PBEsol": 284.62}, "shifts": [{"from": "free EtI's C bonded to 3 H and C", "eV": {"r²SCAN": -1.78, "RPBE": -1.92, "PBEsol": -1.75}, "initial-state_part_in_r²SCAN_eV": 0.92, "final-state_part_in_r²SCAN_eV": -2.7}], "in_r²SCAN": {"bader_charge_without_and_with_the_hole_e": [-0.02, -1.14], "species'_gain_of_bader_electrons_with_the_hole": 0.58, "correction_for_the_hole's_images_already_included_eV": -0.03}}, {"line": "Mo 3d5/2", "atom": "Mo4", "which_is": "surface Mo bonded to 10 Mo, and to I of the species", "atoms_like_it_with_itself": 3, "bond_lengths_ang": {"Mo": "2.67 to 3.16", "species I": [2.82]}, "height_over_the_clean_face's_outermost_heavy_atom_ang": 0.1, "binding_energy_eV": {"r²SCAN": 227.72, "RPBE": 227.71, "PBEsol": 227.71}, "shifts": [{"from": "the substrate's own line", "eV": {"r²SCAN": -0.17, "RPBE": -0.19, "PBEsol": -0.18}, "initial-state_part_in_r²SCAN_eV": -0.05, "final-state_part_in_r²SCAN_eV": -0.12}], "in_r²SCAN": {"bader_charge_without_and_with_the_hole_e": [0.05, -0.39], "range_of_the_like_atoms'_initial-state_shifts_from_this_one_eV": [-0.07, 0.01], "correction_for_the_hole's_images_already_included_eV": 0.0}}], "agreement_of_the_functionals": {"shifts_whose_sign_they_agree_on": 4, "shifts_whose_sign_they_disagree_on": 0, "their_mean_span": "0.16 eV, or 10% of the shifts' mean size"}, "clean_face's_top_atoms'_binding_energies_in_r²SCAN_eV": ["Mo bonded to 10 Mo, 0.0 Å deep: 227.71", "Mo bonded to 14 Mo, 2.1 Å deep: 228.03"], "structure": {"about": "In Å, with z along the outward normal. The atoms with lines are numbered, and the rest of the species and the slab's nearest atoms follow.", "cell_ang": [[10.891, 0.0, 0.0], [-3.63, 10.268, 0.0], [0.0, 0.0, 22.0]], "atoms": ["I1 0.00 0.00 0.00", "C2 1.72 0.50 1.47", "C3 2.67 1.45 0.84", "Mo4 0.98 -1.17 -2.37", "H 2.19 2.40 0.56", "H 3.14 1.01 -0.06", "H 3.50 1.68 1.51", "H 1.16 0.89 2.32", "H 2.13 -0.49 1.68", "Mo 2.76 1.43 -2.44", "Mo 1.83 -3.71 -2.43", "Mo 1.83 0.15 -4.55", "Mo 3.66 -1.15 -2.44", "Mo 0.02 -2.43 -4.57", "Mo -0.01 1.45 -2.39", "Mo -1.84 -1.16 -2.47", "Mo 2.74 -2.42 -4.57", "Mo -0.88 -3.72 -2.43", "Mo -0.88 0.14 -4.56", "Mo 5.48 1.42 -2.44", "Mo 1.83 4.01 -2.45"]}, "run_times": ["the ground state of a slab in VASP, in PBEsol and then RPBE and then r²SCAN (72 atoms): 2,063 s on 16 vCPUs (Intel Xeon).", "a core hole of a slab in VASP, in PBEsol and then RPBE and then r²SCAN, 4 runs (72 atoms): 2,478 to 3,677 s each on 16 vCPUs (AMD EPYC, Intel Xeon)."]}